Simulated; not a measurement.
{"formula": "SrMgCu2Zn2", "space_group": "P-3m1", "property": "electric field gradients and quadrupole couplings", "method": {"name": "r²SCAN", "program": "dft", "known_error": "In our tests on 74 crystals, 83 quadrupole couplings of various elements lay typically 10% from the measured ones, and within 25% four times in five, though small ones can be far off."}, "notes": ["The gradients are for atoms at rest. Vzz is the tensor's principal value of largest size. A coupling is the size of eQVzz/h, for the isotope's tabulated quadrupole moment Q (Stone, IAEA, INDC(NDS)-0833, 2021)."], "caution": "Some of these results are doubtful; see the notes after them.", "values": {"sites": {"Sr": {"Vzz_1e21_V_per_m2": -4.51, "asymmetry": 0.0, "isotope": "87Sr", "quadrupole_coupling_size_MHz": 33.2, "highest_NQR_line_MHz": 5.54}, "Mg": {"Vzz_1e21_V_per_m2": 1.07, "asymmetry": 0.0, "isotope": "25Mg", "quadrupole_coupling_size_MHz": 5.14, "highest_NQR_line_MHz": 1.54}, "Cu": {"Vzz_1e21_V_per_m2": 2.22, "asymmetry": 0.0, "Vzz_axis": "along c (towards a neighbouring Zn)", "isotope": "63Cu", "quadrupole_coupling_size_MHz": 11.8, "highest_NQR_line_MHz": 5.91}, "Zn": {"Vzz_1e21_V_per_m2": 3.85, "asymmetry": 0.0, "isotope": "67Zn", "quadrupole_coupling_size_MHz": 11.4, "highest_NQR_line_MHz": 3.41}}}, "structure": {"cell": {"a": 4.315, "c": 7.202}, "sites": [["Sr", "1a", 0, 0, 0], ["Mg", "1b", 0, 0, 0.5], ["Cu", "2d", "1/3", "2/3", 0.3258], ["Zn", "2d", "1/3", "2/3", 0.6828]], "relaxed_in": "r²SCAN", "starting_structure": "a calculated one from the Alexandria database"}, "ground_state": {"method": "r²SCAN", "program": "dft", "energy_above_hull_meV_per_atom": 18, "magnetic_order": "none"}, "notes_on_the_results": {"notes": ["By Löwdin's projections, Cu's d orbitals hold 9.83 electrons, and dxy + dx²−y² − (dxz + dyz)/2 − dz² is −0.01, with z along the axis of Vzz. These counts move charge from anions to cations, so they compare only between sites with like neighbours, and to about 0.03 electron. A positive imbalance makes Vzz more positive, but uneven p orbitals, which aren't counted, often outweigh it.", "At Sr, Mg and Zn, a coarser mesh of k-points may change the gradient by up to a quarter, or by 0.04 × 10²¹ V/m² where it is small."]}, "run_times": {"this_property": ["r²SCAN single point with electric field gradients (6 atoms, 3,600 k-points): 18 s on 16 vCPUs (Intel Xeon).", "r²SCAN single point with electric field gradients (6 atoms, 1,944 k-points): 26 s on 4 vCPUs (Intel Xeon).", "r²SCAN single point (6 atoms, 972 k-points): 23 s on 4 vCPUs (Intel Xeon).", "Together these used 8.1 vCPU-minutes."]}}